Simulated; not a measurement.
{"formula": "Mg2FeO4", "space_group": "Cmmm", "property": "phonon spectrum", "method": {"name": "harmonic phonons by finite displacements in r²SCAN+U", "program": "The DFT code for the forces and phonopy 4.13 for the interpolation, with our own scripts for the force constants and sums", "known_error": "In our tests of r²SCAN on magnetic insulators, mostly with a U, the highest optical frequency at Γ, without any longitudinal shift, was typically 1% from the measured one and at worst 35% (17 crystals), and the entropy, which lacks the spins' part, up to 22% too low (4)."}, "notes": ["The force constants are from frozen waves at 8 distinct wavevectors, on a superlattice that is at least 11 Å across.", "The LO–TO splitting is from Born charges and ε∞ found by perturbation theory with PBEsol+U, on the crystal as relaxed in PBEsol+U, with a U of 3.5 eV on Fe, so the longitudinal modes and the highest frequency are less sure than the rest.", "The optical frequencies at Γ are without the shift of the longitudinal modes.", "The sums over the modes are given whether or not the crystal survives to each temperature, and leave out anharmonicity, thermal expansion and the spins' part.", "An instability between the calculated wavevectors could be missed, as could a weak one to a uniform strain.", "The Debye temperature is that of a Debye spectrum with the same mean frequency, and can lie far from the usual one, which rests on the sound waves.", "The dispersion's lines are in the reciprocal axes of the conventional cell, and run from Γ up to the wave that doubles the primitive cell. A point with * is interpolated, which is least sure for the lowest branches, and can make a real mode imaginary. At ζ = 0 the longitudinal modes have their shift for that direction.", "Wavevectors q are in the reciprocal axes of the conventional cell. After ≡ comes the shortest equivalent one.", "The remaining notes are on the crystal's structure and ground state.", "In our tests on oxides, the gap in r²SCAN with a U missed measured ones by 0.5 eV on average, and was about as often too wide as too narrow.", "r²SCAN+U can choose the wrong magnetic order, or give one to a crystal that really has none."], "structure": {"cell": {"a": 5.966, "b": 8.188, "c": 2.919}, "sites": [["Mg", "4e", 0.25, 0.25, 0], ["Fe", "2c", 0.5, 0, 0.5], ["O", "4g", 0.2914, 0, 0], ["O", "4j", 0, 0.2725, 0.5]], "relaxed_in": "r²SCAN+U (U = 2.5 eV on Fe)", "starting_structure": "a calculated one from the Alexandria database"}, "values": {"has_imaginary_modes": false, "highest_frequency_cm-1": 722, "optical_frequencies_at_gamma_cm-1": [194, 266, 267, 310, 382, 391, 402, 452, 456, 460, 465, 490, 503, 574, 585, 613, 618, 628], "highest_longitudinal_frequency_at_gamma_cm-1": 722, "frequencies_at_zone_boundary_cm-1": {"q = (1, 0, 0) ≡ (0, 1, 0)": [82, 169, 188, 197, 244, 265, 310, 330, 400, 425, 453, 468, 477, 492, 518, 547, 559, 573, 624, 655, 656], "q = (1/2, 1/2, 0)": [102, 115, 199, 227, 234, 265, 269, 384, 414, 431, 432, 444, 468, 486, 495, 520, 568, 589, 603, 646, 695], "q = (1, 0, 1/2)": [167, 265, 265, 280, 316, 342, 376, 403, 407, 415, 442, 456, 460, 470, 539, 539, 556, 578, 586, 592, 617], "q = (0, 0, 1/2)": [208, 235, 282, 305, 366, 376, 376, 417, 418, 422, 444, 464, 488, 496, 511, 536, 554, 557, 562, 575, 587], "q = (1/2, 1/2, 1/2)": [237, 238, 259, 305, 327, 357, 397, 410, 437, 443, 447, 447, 458, 493, 500, 518, 555, 572, 574, 584, 598]}, "dispersion_cm-1": {"(ζ, 0, 0)": {"ζ = 0": [0, 0, 0, 201, 266, 267, 310, 391, 402, 402, 452, 456, 465, 490, 503, 545, 574, 585, 613, 628, 668], "ζ = 1/4*": [55, 72, 101, 224, 254, 266, 290, 396, 405, 413, 435, 448, 470, 496, 499, 546, 563, 578, 616, 641, 667], "ζ = 1/2*": [107, 136, 163, 228, 238, 267, 278, 390, 407, 418, 433, 438, 471, 494, 517, 545, 549, 569, 624, 652, 662], "ζ = 3/4*": [136, 150, 185, 205, 214, 266, 318, 344, 404, 429, 448, 450, 468, 492, 533, 547, 552, 561, 631, 654, 655], "ζ = 1": [82, 169, 188, 197, 244, 265, 310, 330, 400, 425, 453, 468, 477, 492, 518, 547, 559, 573, 624, 655, 656]}, "(0, ζ, 0)": {"ζ = 0": [0, 0, 0, 194, 266, 267, 314, 382, 391, 402, 456, 460, 465, 490, 503, 520, 585, 595, 613, 618, 722], "ζ = 1/4*": [48, 59, 81, 183, 258, 266, 318, 371, 399, 406, 457, 464, 466, 493, 501, 514, 583, 588, 620, 623, 717], "ζ = 1/2*": [83, 109, 157, 166, 238, 266, 327, 348, 404, 413, 458, 467, 481, 492, 497, 516, 574, 578, 624, 636, 701], "ζ = 3/4*": [88, 148, 176, 214, 218, 265, 323, 332, 402, 421, 455, 468, 482, 493, 506, 538, 564, 571, 625, 645, 677], "ζ = 1": [82, 169, 188, 197, 244, 265, 310, 330, 400, 425, 453, 468, 477, 492, 518, 547, 559, 573, 624, 655, 656]}, "(0, 0, ζ)": {"ζ = 0": [0, 0, 0, 194, 267, 271, 310, 382, 391, 402, 452, 460, 465, 490, 491, 574, 585, 613, 618, 628, 630], "ζ = 1/8*": [58, 70, 129, 199, 285, 304, 307, 378, 401, 417, 449, 457, 474, 487, 508, 569, 579, 596, 608, 620, 630], "ζ = 1/4*": [132, 141, 214, 248, 302, 325, 373, 376, 423, 427, 442, 455, 487, 495, 531, 541, 563, 563, 595, 598, 623], "ζ = 3/8*": [192, 206, 248, 301, 347, 361, 373, 397, 421, 434, 463, 464, 478, 491, 512, 538, 545, 568, 572, 577, 605], "ζ = 1/2": [208, 235, 282, 305, 366, 376, 376, 417, 418, 422, 444, 464, 488, 496, 511, 536, 554, 557, 562, 575, 587]}}, "density_of_states": {"bin_width_cm-1": 40, "percent_of_modes": [0, 0, 1, 3, 4, 5, 6, 6, 5, 7, 10, 12, 11, 9, 11, 6, 2, 1]}, "mean_frequency_cm-1": 423, "mean_frequency_by_element_cm-1": {"Mg": 335, "Fe": 363, "O": 481}, "debye_temperature_of_the_mean_frequency_K": 811, "widest_gap_cm-1": 0, "zero_point_energy_meV_per_atom": 78.6, "vibrational_free_energy_meV_per_atom": {"50 K": 79, "100 K": 78, "200 K": 74, "298 K": 63, "600 K": -3, "1000 K": -144}, "vibrational_entropy_J_per_K_mol_atoms": {"50 K": 0.3, "100 K": 1.7, "200 K": 7.2, "298 K": 13.3, "600 K": 27.7, "1000 K": 39.7}, "isochoric_heat_capacity_J_per_K_mol_atoms": {"50 K": 0.8, "100 K": 4.1, "200 K": 12.5, "298 K": 17.6, "600 K": 22.7, "1000 K": 24.1}, "isochoric_specific_heat_at_298_K_J_per_g_K": 0.732, "mean_on_site_force_constant_N_per_m": {"Mg": 180, "Fe": 528, "O": 231}, "rms_displacement_along_one_axis_at_298_K_Å": {"Mg": 0.07, "Fe": 0.052, "O": 0.065}, "rms_displacement_along_one_axis_at_0_K_Å": {"Mg": 0.049, "Fe": 0.033, "O": 0.05}, "rms_displacement_by_axis_at_298_K_Å": {"Mg": {"a": 0.074, "b": 0.073, "c": 0.064}, "Fe": {"a": 0.057, "b": 0.051, "c": 0.048}, "O": {"a": 0.068, "b": 0.064, "c": 0.064}}}, "ground_state": {"method": "r²SCAN+U", "program": "dft", "energy_above_hull_meV_per_atom": 65, "magnetic_order": "antiferromagnetic"}, "notes_on_the_results": {"notes": ["The zone's boundary is listed only where a wave doubles the cell. The softest mode there has 70% of its kinetic energy on Mg and 30% on O. Mg moves furthest.", "The spectrum has no gap wider than 6 cm⁻¹.", "The forces are those of its calculated antiferromagnetic order at 0 K."]}, "run_times": {"this_property": ["r²SCAN+U single point (14 atoms, 216 k-points, spin-polarised): 49 s on 4 vCPUs (Intel Xeon).", "r²SCAN+U single point, 49 runs (spin-polarised): from 18 s (14 atoms, 216 k-points) to 3.4 min (56 atoms, 54 k-points) on 16 vCPUs, summing to 62 min.", "PBEsol+U single point, 5 runs (14 atoms, spin-polarised): from 4 s (60 k-points) to 13 s (300 k-points) on 4 vCPUs, summing to 33 s.", "PBEsol+U search for the lowest filling of the orbitals, 2 runs (14 atoms, 3×3×3 k-mesh, spin-polarised, light settings): 4 to 11 s each on 4 vCPUs (Intel Xeon).", "PBEsol+U relaxation (14 atoms, 60 k-points, spin-polarised, 5 steps): 10 s on 4 vCPUs (AMD EPYC 9R45).", "PBEsol+U single point with band energies, 3 runs (14 atoms, 300 k-points, spin-polarised): from 17 s (bands at 6 k-points) to 29 s (bands at 77 k-points) on 4 vCPUs (Intel Xeon), summing to 68 s.", "PBEsol+U DFPT permittivity and Born charges with their ground state (14 atoms, 128 k-points, further k-points of its own for the field's response, spin-polarised): 2.1 min on 4 vCPUs (Intel Xeon 6975P-C).", "phonopy, phonon spectrum and thermal properties from given force constants (7 atoms): 2 s on 4 vCPUs (Intel Xeon).", "phonopy, phonon density of states from given force constants (7 atoms): 2 s on 4 vCPUs (Intel Xeon).", "phonopy, phonon dispersion from given force constants (7 atoms): 2 s on 4 vCPUs (Intel Xeon).", "Together these used 17 vCPU-hours."]}}